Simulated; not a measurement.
{"formula": "Ca2YbRuO6", "space_group": "P2_1/c", "property": "magnetic ground state among collinear orders", "method": {"name": "r²SCAN", "program": "dft", "known_error": "On compounds of Ce, Yb and the actinides in our tests, it told rightly whether a magnet has a net moment or is an antiferromagnet in 29 of 41, and gave moments to 30 of 43 that have no magnetic order."}, "notes": ["The moments are spins alone, and a site's is that within a sphere whose radius is about 0.4 of its atom's shortest bond. That holds only a third to three quarters of a 4d or 5d ion's spin.", "A label such as O1 counts that element's sites, in the structure's order.", "The values with spin–orbit coupling rest on a further run, with no atom moved and the spins started along c. All the others leave it out.", "r²SCAN binds trivalent Yb too weakly, by about 0.6 eV for each Yb atom beyond its usual error, and divalent YbCl₂ by 0.4, in our tests against measurement. It also puts Yb's filled 4f levels too high, which narrows the gap of a compound of divalent Yb or closes it.", "Beside the open 4f shell of trivalent Ce, Eu or Yb, the gap in r²SCAN usually opens at the 4f levels, and was 4 to 8 times too narrow in our tests on five oxides.", "With spin–orbit coupling a gap in r²SCAN is usually too narrow, so it needn't be nearer the real one than the gap without.", "The magnetic orders were compared without spin–orbit coupling, which is strong on Ru, and can change which is lowest."], "caution": "Some of these results are doubtful; see the notes after them.", "structure": {"cell": {"a": 5.507, "b": 5.728, "c": 9.623, "beta": 124.75}, "sites": [["Ca", "4e", 0.264, 0.0568, 0.7486], ["Yb", "2a", 0, 0, 0], ["Ru", "2d", 0.5, 0, 0.5], ["O", "4e", 0.1602, 0.0397, 0.2658], ["O", "4e", 0.2653, 0.6872, 0.052], ["O", "4e", 0.3762, 0.2165, 0.0582]], "relaxed_in": "r²SCAN", "starting_structure": "a calculated one from the Open Quantum Materials Database"}, "values": {"magnetic_order": "antiferromagnetic", "kind_of_order_is_decided_in_this_method": true, "net_moment_μB_per_formula_unit": 0.0, "site_moments_μB": {"Yb": [0.91, -0.91], "Ru": [1.58, -1.58], "O1": [0.11, -0.11], "O2": [0.1, -0.1], "O3": [0.09, -0.09]}, "with_spin_orbit": {"sizes_of_spin_moments_μB": {"Yb": 0.83, "Ru": 1.58}}, "without_it_on_the_same_k_points": {"sizes_of_spin_moments_μB": {"Yb": 0.91, "Ru": 1.58}}, "list_of_orders": [{"order": "the ground state's order (spins opposed in none of the Ru–Ru pairs at 5.52 Å, all at 5.59 Å, all of the Yb–Yb pairs at 5.59 Å, none of the Ru–Yb pairs at 3.96 Å and all at 3.97 Å)", "energy_meV_per_magnetic_atom": -24}, {"order": "spins opposed in none of the Ru–Ru pairs at 5.52 Å, all at 5.59 Å, all of the Yb–Yb pairs at 5.59 Å, all of the Ru–Yb pairs at 3.96 Å and none at 3.97 Å", "energy_meV_per_magnetic_atom": -23}, {"order": "spins opposed in none of the Ru–Ru pairs at 5.52 Å, all at 5.59 Å, none of the Yb–Yb pairs at 5.59 Å, half of the Ru–Yb pairs at 3.96 Å and half at 3.97 Å", "energy_meV_per_magnetic_atom": -22}, {"order": "spins opposed in all of the Ru–Ru pairs at 5.52 Å, all at 5.59 Å, none of the Yb–Yb pairs at 5.59 Å, half of the Ru–Yb pairs at 3.96 Å and half at 3.97 Å", "energy_meV_per_magnetic_atom": -18.4}, {"order": "Ru opposed to Yb (spins opposed in none of the Ru–Ru pairs at 5.52 Å, none at 5.59 Å, none of the Yb–Yb pairs at 5.59 Å, all of the Ru–Yb pairs at 3.96 Å and all at 3.97 Å)", "energy_meV_per_magnetic_atom": -11.2}, {"order": "parallel spins", "energy_meV_per_magnetic_atom": 0}]}, "ground_state": {"method": "r²SCAN", "program": "dft", "energy_above_hull_meV_per_atom": 0}, "notes_on_the_results": {"notes": ["By their coarse meshes of k-points, the list's energies can be several meV off.", "Ru spins are parallel out to 5.51 Å, and opposed in all of the Ru–Ru pairs at 5.60 Å and in none at 5.73 Å. Yb spins are parallel out to 5.51 Å, and opposed in all of the Yb–Yb pairs at 5.60 Å and in none at 5.73 Å. The spins form alternating (010) layers, 2.9 Å apart.", "This is the lowest state found from 20 collinear starts. The list's distances and energies, per Yb or Ru atom, are from rougher runs with fewer k-points, on the structure relaxed from parallel spins. With the two compared states relaxed and with the full k-points, this state lies 28 meV per Yb or Ru atom below parallel spins. The list leaves out further states, from −19.8 up."]}}